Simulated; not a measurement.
{"formula": "Sc2ZnB2", "space_group": "Cmmm", "property": "optical response and colour of a metal", "method": {"name": "r²SCAN", "program": "dft", "known_error": "In our tests on 21 metals, its reflectance near 633 nm missed the measured one by 4 percentage points in the median, but by 19 to 28 in copper, TiN and AuAl₂, and in an earlier test by 38 in VN."}, "notes": ["The spectrum is that of independent particles, without local fields or spin–orbit coupling. The free electrons' damping isn't calculated, but taken as 0.1 eV. The transitions between bands are smeared by 0.1 eV, and their lifetimes, which would smooth peaks and dips, are left out.", "A reflectance is a flat surface's at normal incidence, and the colour is that of its mirror reflection in daylight. They and ε are means over polarisations. The film is free-standing and has that mean ε, and the sunlight is AM1.5G. The sphere is far smaller than the wavelength, and a value for a range is a mean over photon energy. The dip is the lowest clear local minimum from 390 to 750 nm, and its place is only rough.", "The lowest plasmon is taken as the first energy at which ε₁ rises through zero with an ε₂ under 2, or under 5 if that zero is sharp. The strongest peak of energy loss can lie far higher. Over 8 eV ε₁ often grazes zero, so the plasmon can be many eV wide, and another zero could have counted. Its energy hasn't been tested against measurement."], "structure": {"cell": {"a": 3.147, "b": 12.035, "c": 3.542}, "sites": [["Sc", "4i", 0, 0.1377, 0], ["Zn", "2c", 0.5, 0, 0.5], ["B", "4j", 0, 0.2812, 0.5]], "relaxed_in": "r²SCAN", "starting_structure": "a calculated one from the Open Quantum Materials Database"}, "values": {"unscreened_plasma_energy_of_free_electrons_eV": 4.91, "least_unscreened_plasma_energy_over_polarisations_eV": 4.3, "polarisation_of_plasmon_and_onset": "along a", "lowest_plasmon_eV": 17.27, "interband_onset_eV": null, "reflectance_percent": {"450 nm": 42, "550 nm": 39, "633 nm": 32, "650 nm": 32}, "permittivity_at_633_nm": {"ε1": 4.4, "ε2": 7.9}, "dip_in_reflectance": {"wavelength_nm": 650, "reflectance_percent": 32}, "interband_ε2": {"0.5 eV": 27, "0.75 eV": 29, "1 eV": 9.9, "1.25 eV": 8.3, "1.5 eV": 9.2, "2 eV": 7.9, "3 eV": 12, "5 eV": 8.3}, "colour_CIELAB": {"L*": 68, "a*": -4, "b*": -5, "C*": 6}, "sunlight_absorbed_by_an_opaque_piece_percent": 49, "daylight_through_a_10_nm_film_percent": 39, "width_of_hyperbolic_range_eV": 0.0, "absorption_of_a_small_sphere_in_water_um2_per_um3": {"400 to 700 nm": 16, "700 to 1350 nm": 12}, "mean_interband_ε2_from_800_to_2500_nm": 16}, "ground_state": {"method": "r²SCAN", "program": "dft", "energy_above_hull_meV_per_atom": 90, "magnetic_order": "none"}, "notes_on_the_results": {"notes": ["The free electrons' plasma energy is 4.91 eV (5.9 along a, 4.3 along b and 4.4 along c). The plasmon is given for light polarised along a, where the crystal conducts best. That polarisation's ε₁ first rises through zero at 1.72 eV, but with an ε₂ of 5.1 that is too damped to count as a plasmon. The lowest zero that is sharp, or has little loss, is the plasmon at 17.27 eV.", "Up to 8 eV, the mean ε₂ of the transitions between bands has local peaks of 36 at 0.6 eV and 13 at 2.7 eV. For light polarised along a, the ε₂ of the transitions between bands is already over 1 at 0.3 eV, the lowest energy that is looked at, so no onset is given. A clear window, in which it stays under 1 just above the plasmon, is looked for only where the plasmon lies under 5 eV.", "At 633 nm, by axis, ε is 4.2 + 5.1i along a, 1.7 + 10i along b and 7.4 + 8.7i along c. Depending on the polarisation, it reflects 24% along a, 39% along b and 34% along c, a contrast of 15 points.", "Between 0.5 and 5 eV, a small sphere of it in water absorbs with its most prominent peak at 1.61 eV, where its cross-section for each volume is 19 μm² per μm³ and ε is −1.9 + 5.2i for the polarisation that absorbs most. By 5 eV that cross-section has risen further, to 46. The sphere's plasmon needs ε₁ near −3.5 and a small ε₂.", "From 5.52 eV to 6.49 eV, ε₁ is negative for one polarisation and positive for another, and that is the widest of several such stretches. But to count as hyperbolic it has to be larger in size than ε₂ in both, and no such range is 0.05 eV wide. Within that stretch it comes nearest at 5.96 eV, where ε is 0.96 + 6.2i along a, −3.6 + 9.5i along b and −0.90 + 7.3i along c."]}, "run_times": {"this_property": ["r²SCAN single point with independent-particle optics (5 atoms, 900 k-points, 450-point k-mesh for the optics, 53 bands, k·p interpolation between the k-points): 43 s on 4 vCPUs (Intel Xeon)."]}}